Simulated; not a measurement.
{"formula": "V6RuRh5", "space_group": "P2/m", "property": "magnetic ground state among collinear orders", "method": {"name": "r²SCAN", "program": "dft", "known_error": "On metals of V to Ni other than oxides and halides in our tests, it told rightly whether a magnet has a net moment or is an antiferromagnet in 82 of 96, made strong magnets' net moments 14% too large on average, and gave moments to 13 of 22 that have no magnetic order. Its competing phases and elements may have used any of our builds. Put on one zero, their energies agreed within 0.13 meV per atom in nine of ten, but about one magnetic run in fifty ended in another state."}, "notes": ["The moments are spins alone, and a site's is that within a sphere whose radius is about 0.4 of its atom's shortest bond.", "A label such as V2 counts that element's sites, in the structure's order.", "Plain r²SCAN's moments in the antiferromagnetic metals that we tested were about right where the measured ones are large, but 1 to 2 μB too high where those are about 2 μB or less. Plain r²SCAN also gives moments, small or large, to many metals that have no magnetic order."], "caution": "Some of these results are doubtful; see the notes after them.", "values": {"magnetic_order": "antiferromagnetic", "kind_of_order_is_decided_in_this_method": true, "net_moment_μB_per_formula_unit": 0.0, "site_moments_μB": {"V2": [0.7, -0.7]}, "list_of_orders": [{"order": "the ground state's order (spins opposed in all of the V2–V2 pairs at 3.32 Å and all at 3.36 Å)", "energy_meV_per_magnetic_atom": -14.2}, {"order": "spins opposed in all of the V2–V2 pairs at 3.32 Å and none at 3.36 Å (0.3 μB on only 2/3 of the V)", "energy_meV_per_magnetic_atom": -2.2}, {"order": "spins opposed in none of the V2–V2 pairs at 3.32 Å and all at 3.36 Å (0.3 μB on only 2/3 of the V)", "energy_meV_per_magnetic_atom": -1.5}, {"order": "spins opposed in all of the V1–V2 pairs at 2.48 Å, all of the V2–V2 pairs at 3.32 Å and all at 3.36 Å (0.3 μB on V)", "energy_meV_per_magnetic_atom": -0.8}, {"order": "spins opposed in all of the V1–V2 pairs at 2.48 Å, none of the V2–V2 pairs at 3.32 Å and none at 3.36 Å (0.2 μB on V)", "energy_meV_per_magnetic_atom": 0}]}, "structure": {"cell": {"a": 4.453, "b": 5.589, "c": 6.542, "beta": 96.81}, "sites": [["V", "2i", 0, 0.2477, 0], ["V", "4o", 0.2818, 0.2481, 0.6907], ["Ru", "1d", 0.5, 0, 0], ["Rh", "1e", 0.5, 0.5, 0], ["Rh", "2m", 0.2186, 0, 0.3569], ["Rh", "2n", 0.2185, 0.5, 0.3539]], "relaxed_in": "r²SCAN", "starting_structure": "a calculated one from the Alexandria database"}, "ground_state": {"method": "r²SCAN", "program": "dft", "energy_above_hull_meV_per_atom": 25}, "notes_on_the_results": {"notes": ["By their coarse meshes of k-points, the list's energies can be several meV off.", "Spins are parallel out to 2.82 Å, and opposed in all of the V2–V2 pairs at 3.32 Å and in all at 3.34 Å. The spins form alternating (001) layers, 2.5 to 4.0 Å apart.", "This is the lowest state found from 38 collinear starts. The list's distances and energies, per magnetic atom, are from rougher runs with fewer k-points, on the structure relaxed from parallel spins. With the two compared states relaxed and with the full k-points, this state lies 15.8 meV per magnetic atom below the state that parallel spins led to. Some spins of a parallel start turned over by themselves, so there is no relaxed parallel state to compare with. The list leaves out the state without moments, which lies at +1.6. The atoms that count as magnetic here are 2/3 of the V."]}}